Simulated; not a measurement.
{"film": "amorphous In–Zn oxide (In:Zn = 1:2)", "defect": "one added H", "method": "Plane-wave PAW DFT in VASP 6.6.1, with the potentials In_d, Ga_d_GW, Zn, O and H, at 450 eV, in a periodic amorphous cell of about 72 metal atoms, made self-consistent at the one k-point (¼, ¼, ¼). Each run begins with a rough one in PBEsol, which in a charged cell gives a BRMIX warning, as it starts from neutral atoms. Every run is a single point at a structure that r²SCAN relaxed in our DFT code, in a cell that a learned potential had quenched. A defect's structure is a minimum from a search about one site. It needn't be the lowest there, nor its charge the stable one. The cell has one defect for about 100 O, and a uniform background cancels any charge. Its O are matched to the perfect film's by the least movement, which also names any vacant site, and a distance from the defect is from the nearest of that site and its H. r²SCAN and LAK are meta-GGAs, and HSE06 is a screened hybrid. A quadrupole coupling, as NMR sees it, is C_Q = eQV_zz/h, where V_zz is the largest principal value in size of the electric field gradient at the nucleus, with the atoms at rest and no spin. η is that tensor's asymmetry, from 0 to 1, and near 1 the sign of C_Q means little. Q is 2.85783 for ²H, −25.58 for ¹⁷O, 772 for ¹¹⁵In, 107 for ⁷¹Ga and 122 for ⁶⁷Zn, in mb (Pyykkö, Mol. Phys. 116, 1328, 2018), the last good to 8%. The cores are frozen, so their polarisation is left out. The atoms described are any H, any hydroxyl's O, the nearest metal to any H on metal and, where electrons are trapped, the nearby metal or pair of metals whose spheres gain most s electrons in r²SCAN. Beside an H, those must also match the metals that hold the electrons in our DFT code. If that leaves no O or no metal, the most changed one is added, which is that within 4 Å whose 1s level the defect moves most, up or down. In, Ga and Zn count as bonded to O within 2.65, 2.35 and 2.5 Å, and to H within 2.45, 2.2 and 2.25, and H to O within 1.3.", "film's_making": "The film is modelled by 7 cubic, periodic and stoichiometric cells of 156 atoms, with no surface and no hydrogen of their own. A learned potential cooled each from a melt, at 10 K/ps from 1,900 to 700 K, at no pressure. 1 more of this film's cells was dropped for beginning to crystallise. r²SCAN relaxed the cells to zero pressure, though a cube keeps a shear stress of about 1 GPa, and aged them: it put a vacancy (neutral, and +2) or a proton at each O, or a hydride beside each metal atom, relaxed, undid that and relaxed again, and kept any form that was over 0.04 eV lower with no O–O or metal–metal bond. A wider search can still find lower ones. A sputtered or ALD film isn't made so, and its structure may differ.", "known_errors": "Against PySCF's r²SCAN with all electrons in 11 small molecules, the gradients at In, Ga and Zn were on average 10 to 12% too small with the usual potentials, and 2 to 4% with semicore ones, which free the next s and p shells. With either they were about 4% too small at O, and 3% too large at H. In four cells of amorphous InGaZnO₄, semicore potentials raised In's by 10%, Ga's by 9% and Zn's by 4%. No value here is corrected for that. In five defects' cells with the usual potentials, a cutoff of 600 eV or four k-points moved an element's in r²SCAN by under 1% on average. No larger cell was tried, and no second code has repeated a film.", "lab_check": "Against seven measured couplings of Zn, Ga and O in crystalline oxides and hydroxides, r²SCAN's median miss was 20%, which misses our bar of 15%, LAK's 20% and HSE06's 18%. r²SCAN's were 20 to 26% too small at three Ga, 43% at the one Zn, and up to 17% too large at three O. With semicore potentials, which we tried afterwards, its median miss was 18%. We found none at In or H, or in a film.", "series": "Quadrupole couplings: added H atoms in amorphous In–Zn oxide (In:Zn = 1:2)", "cell": {"name": "cell 1, site 98", "atoms_with_no_defect": "In24 Zn48 O84", "side_Å": 12.46, "film's_density_g/cm³": 6.17}, "charge": "+1", "hydrogen_is": "a hydroxyl", "atoms_within_4_Å_of_the_defect_or_described_below,_by_their_numbers_in_this_cell,_xyz_in_Å": "H 156: 0.00 0.00 0.00; O 74: 0.95 0.21 -0.01; O 87: -2.15 -0.46 0.22; O 151: -0.84 -0.31 -2.21; Zn 26: 1.28 0.85 1.90; Zn 52: -2.07 0.89 -1.23; Zn 64: 0.88 2.40 -0.45; In 0: -1.27 -2.10 -1.11; Zn 36: 1.31 0.18 -2.42; Zn 33: -1.99 0.64 1.82; O 72: -0.28 0.05 2.76; In 6: 2.23 -1.68 -0.12; O 116: -1.05 2.56 -0.86; O 120: 1.55 -2.01 1.83; O 98: 0.68 -2.64 -1.65; In 20: -0.49 -2.01 2.48; O 83: 1.29 2.82 1.32; O 76: 1.32 2.13 -2.32; O 118: -1.34 -3.04 0.90; O 117: 2.97 -0.72 -1.83; O 99: -1.50 2.50 2.25; Zn 46: -3.17 -2.15 1.01; Zn 34: -0.52 2.73 -2.84", "about_this_form": ["A wider search in r²SCAN has since found a lower form at this site and charge."], "nuclei": [{"nucleus": "²H of atom 156", "is": "a hydroxyl's H", "neighbours_(and_how_many_O_each_metal_has)": "nearest O at 0.972 and 2.21 Å; its O has Zn at 2.05 Å (4 O), Zn at 2.23 Å (4 O), In at 2.29 Å (6 O), Zn at 2.44 Å (5 O)", "C_Q_MHz": {"r²SCAN": 0.277, "LAK": 0.277, "HSE06": 0.278}, "η": {"r²SCAN": 0.03, "LAK": 0.03, "HSE06": 0.04}}, {"nucleus": "¹⁷O of atom 74", "is": "a hydroxyl's O", "neighbours_(and_how_many_O_each_metal_has)": "Zn at 2.05 Å (4 O), Zn at 2.23 Å (4 O), In at 2.29 Å (6 O), Zn at 2.44 Å (5 O); H at 0.972 Å", "from_the_defect_Å": 0.97, "in_the_perfect_film": "Zn at 1.96 Å (4 O), Zn at 1.99 Å (4 O), In at 2.17 Å (6 O), Zn at 2.21 Å (5 O)", "moved_from_there_Å": 0.18, "in_the_perfect_film_in_r²SCAN": {"C_Q_MHz": 4.52, "η": 0.35}, "C_Q_MHz": {"r²SCAN": -6.1, "LAK": -6.52, "HSE06": -6.09}, "η": {"r²SCAN": 0.27, "LAK": 0.24, "HSE06": 0.28}}, {"nucleus": "⁶⁷Zn of atom 64", "is": "the most changed metal within 4 Å", "neighbours": "O at 1.86, 1.94, 1.98 and 2.23 Å; nearest metal Zn at 2.79 Å", "from_the_defect_Å": 2.59, "in_the_perfect_film": "O at 1.90, 1.99, 2.02 and 2.06 Å; nearest metal Zn at 2.86 Å", "moved_from_there_Å": 0.26, "in_the_perfect_film_in_r²SCAN": {"C_Q_MHz": 19.7, "η": 1.0}, "C_Q_MHz": {"r²SCAN": -33.0, "LAK": 33.5, "HSE06": -34.9}, "η": {"r²SCAN": 0.99, "LAK": 0.99, "HSE06": 0.95}}], "other_atoms_within_4_Å": {"columns": "the atom (and its neighbours), its distance from the defect in Å, C_Q in MHz in the perfect film in r²SCAN, the same here in r²SCAN, LAK and HSE06, and η here in r²SCAN", "rows": ["O 87 (InZn3) 2.21 3.08 2.50 2.24 2.67 0.72", "O 151 (In2Zn2) 2.38 1.26 0.99 0.87 1.11 0.55", "Zn 26 (4 O) 2.45 23.1 -21.3 -21.7 -22.3 0.91", "Zn 52 (4 O) 2.57 13.1 -15.5 -15.8 -16.2 0.69", "In 0 (5 O) 2.70 -237 -283 -280 -300 0.56", "Zn 36 (5 O) 2.75 12.6 21.4 21.9 21.7 0.37", "Zn 33 (4 O) 2.77 28.9 29.1 29.7 29.3 0.29", "O 72 (InZn3) 2.77 1.85 2.32 2.28 2.33 0.47", "In 6 (6 O) 2.79 269 -304 -302 -322 0.75", "O 116 (Zn4) 2.90 1.94 2.36 2.20 2.45 0.31", "O 120 (In3, was In3Zn) 3.13 2.38 3.67 3.33 3.94 0.36", "O 98 (In4) 3.19 -2.03 -1.97 -1.85 -2.08 0.39", "In 20 (5 O) 3.23 -221 -187 -186 -197 0.05", "O 83 (InZn3, was InZn2) 3.37 3.56 -2.26 -2.24 -2.27 0.75", "O 76 (InZn3) 3.41 -1.33 -1.35 -1.31 -1.41 0.48", "O 118 (In3Zn) 3.44 2.49 2.33 2.17 2.49 0.54", "O 117 (InZn3) 3.56 2.79 3.01 2.86 3.16 0.69", "O 99 (InZn3) 3.68 2.09 2.12 2.01 2.19 0.34", "Zn 46 (4 O) 3.96 20.0 21.5 21.9 21.9 0.91", "Zn 34 (4 O) 3.97 19.8 20.9 21.3 21.3 0.60"]}, "run_times": ["r²SCAN ground state, with core levels and field gradients, in VASP, 2 runs (156 to 157 atoms): 490 to 585 s each on 16 vCPUs (AMD EPYC).", "LAK ground state, with core levels and field gradients, in VASP (157 atoms): 807 s on 16 vCPUs (AMD EPYC).", "HSE06 ground state, with core levels and field gradients, in VASP (157 atoms): 2,569 s on 16 vCPUs (AMD EPYC)."]}